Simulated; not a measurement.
{"title": "Bi dissolved in NiSi₂", "series": ["Bi in silicides, on a metal's site", "Bi in silicides, on a non-metal's site", "Guests in NiSi₂, on the Ni site", "Guests in NiSi₂, on the Si site"], "method": "Plane-wave PAW DFT in our DFT code, in a neutral periodic cell of the ideal crystal, of fixed size, at 0 K, with no zero-point energy or spin–orbit coupling. The learned potential PET-MAD-S 1.6 proposed starting structures, and gives none of the values. r²SCAN relaxed them with quicker settings: a 2×2×2 k-mesh, a smearing of 0.2 eV, coarser grids, larger cores for a host's late metals, and plane waves that fade out around 390 eV. r²SCAN's energies are single points at those structures, on a 5×5×5 mesh (interpolated from a coarser one) with that cutoff at 510 eV and a search for lower electronic and magnetic states, and are extrapolated from a smearing of 0.1 eV to none. PBEsol, RPBE and optB86b-vdW gave single points on the coarse mesh, with spin only where r²SCAN has moments and with those structures stretched to each one's own lattice, and take r²SCAN's correction for the mesh.", "definitions": "A solution energy is that of putting one guest atom in the crystal, and is positive where that costs energy. The guest comes from rhombohedral Bi. A removed host atom goes to a reservoir at either of two limits. Each is where the host meets that pure element (face-centred cubic Ni; diamond-cubic Si) or, if that comes first, where the other element's vacancies cost nothing. Each method has its own limits, which are named as in r²SCAN. These are outer bounds, which ignore antisites, the host's other compounds and any that the guest would form. A relaxation volume is by how much the defect would swell a free crystal, from the cell's pressure. The strain energy is roughly what that swelling would take off the solution energy, and hasn't been taken off. A route's highest saddle includes the making of any vacancy, and so is its activation energy in equilibrium, along its easiest direction. Routes and sites that aren't listed aren't compared, and may be lower.", "known_errors": "These solution energies haven't been checked against measurements. In compounds, activation energies were on average 51% off the measured ones, and 9 of 10 were too high. That misses our mark for the values. In tests, a final mesh 1.6 times as dense moved 9 solution energies by 0.03 eV on average (0.9% of their size, and 0.06 eV at most). Cells of twice the size moved 15 solution energies by 0.05 eV on average (1.4% of their size, and 0.19 eV at most). VASP in our DFT code's place moved 9 solution energies by 0.01 eV on average (0.3% of their size, and 0.03 eV at most).", "doubts": ["Some of these results are doubtful; see the notes after them."], "host": {"name": "NiSi₂", "structure": "fluorite", "space_group": "Fm-3m (225)", "r²SCAN lattice constants, Å": [5.386, 5.386, 5.386], "r²SCAN bulk modulus, GPa": 161, "supercell": "192 sites, at least 15.23 Å from their images", "formation energy, eV per atom": {"r²SCAN": -0.35, "PBEsol": -0.45, "RPBE": -0.31, "optB86b-vdW": -0.33}, "r²SCAN mean Bader charges, e": {"Ni": -0.97, "Si": 0.49}, "r²SCAN chemical potentials, in eV from the pure elements'": {"Ni-rich (where Si vacancies cost nothing)": {"Ni": -0.71, "Si": -0.17}, "Si-rich": {"Ni": -1.05, "Si": 0.0}}}, "sites": {"on the Ni site": {"solution energy, eV": {"against pure Ni": {"r²SCAN": 7.83, "PBEsol": 7.05, "RPBE": 6.46, "optB86b-vdW": 6.65}, "Ni-rich (where Si vacancies cost nothing)": {"r²SCAN": 7.12, "PBEsol": 7.05, "RPBE": 6.46, "optB86b-vdW": 6.65}, "Si-rich": {"r²SCAN": 6.78, "PBEsol": 5.7, "RPBE": 5.53, "optB86b-vdW": 5.67}}, "agreement": "r²SCAN, PBEsol, RPBE and optB86b-vdW put its value against pure Ni from 6.46 to 7.83 eV, a spread of 17% of r²SCAN's value.", "in r²SCAN": {"guest's nearest atoms' distances, Å": {"Si": [2.69, 2.69, 2.69, 2.69, 2.69, 2.69, 2.69, 2.69]}, "guest's Bader charge, e": 0.07, "guest's Bader volume, Å³": 21.6, "guest's moment, μB": 0.0, "relaxation volume, Å³": 36.0, "those distances in the perfect crystal, Å": {"Si": [2.33, 2.33, 2.33, 2.33, 2.33, 2.33, 2.33, 2.33]}, "guest's distance from the site, Å": 0.01, "largest move of a host atom, Å": 0.36, "strain energy of the fixed cell, eV": 0.26, "atoms around the guest (x y z from it, Å)": "Si -1.56 -1.55 1.55; Si 1.56 -1.55 1.55; Si 1.55 -1.55 -1.56; Si 1.55 1.56 1.55; Si -1.55 -1.55 -1.56; Si -1.55 1.56 1.55; Si 1.55 1.56 -1.55; Si -1.55 1.56 -1.56"}}, "on the Si site": {"solution energy, eV": {"against pure Si": {"r²SCAN": 3.23, "PBEsol": 2.95, "RPBE": 2.72, "optB86b-vdW": 2.7}, "Ni-rich (where Si vacancies cost nothing)": {"r²SCAN": 3.07, "PBEsol": 2.28, "RPBE": 2.25, "optB86b-vdW": 2.21}, "Si-rich": {"r²SCAN": 3.23, "PBEsol": 2.95, "RPBE": 2.72, "optB86b-vdW": 2.7}}, "agreement": "r²SCAN, PBEsol, RPBE and optB86b-vdW put its value against pure Si from 2.70 to 3.23 eV, a spread of 16% of r²SCAN's value.", "in r²SCAN": {"guest's nearest atoms' distances, Å": {"Ni": [2.53, 2.53, 2.53, 2.53], "Si": [2.83, 2.83, 2.83, 2.83, 2.83, 2.83]}, "guest's Bader charge, e": 0.33, "guest's Bader volume, Å³": 19.8, "guest's moment, μB": 0.0, "relaxation volume, Å³": 19.2, "those distances in the perfect crystal, Å": {"Ni": [2.33, 2.33, 2.33, 2.33], "Si": [2.69, 2.69, 2.69, 2.69, 2.69, 2.69]}, "guest's distance from the site, Å": 0.0, "largest move of a host atom, Å": 0.2, "strain energy of the fixed cell, eV": 0.07, "atoms around the guest (x y z from it, Å)": "Ni -1.46 1.46 1.46; Ni 1.46 -1.46 1.46; Ni -1.46 -1.46 -1.46; Ni 1.46 1.47 -1.46; Si 2.83 0.00 0.00; Si 0.00 0.00 -2.83; Si 0.00 -2.83 0.00; Si 0.00 2.83 0.00; Si 0.00 0.00 2.83; Si -2.83 0.00 0.00"}}}, "compared": {"Ni-rich (where Si vacancies cost nothing)": {"lowest of these sites": {"r²SCAN": "Si site", "PBEsol": "Si site", "RPBE": "Si site", "optB86b-vdW": "Si site"}, "each route's highest saddle over the guest on its lowest site, or in a pair with a vacancy where that lies lower, eV": {"by Si vacancies": {"r²SCAN": 1.64, "PBEsol": 1.5, "RPBE": 1.44, "optB86b-vdW": 1.43}}, "such a pair's depth under the lowest site, with its vacancy paid for and with no clusters, eV": {"on Si sites": {"r²SCAN": 0.94, "PBEsol": 0.88, "RPBE": 0.75, "optB86b-vdW": 0.8}}}, "Si-rich": {"lowest of these sites": {"r²SCAN": "Si site", "PBEsol": "Si site", "RPBE": "Si site", "optB86b-vdW": "Si site"}, "each route's highest saddle over the guest on its lowest site, or in a pair with a vacancy where that lies lower, eV": {"by Si vacancies": {"r²SCAN": 1.64, "PBEsol": 1.5, "RPBE": 1.44, "optB86b-vdW": 1.43}}, "such a pair's depth under the lowest site, with its vacancy paid for and with no clusters, eV": {"on Si sites": {"r²SCAN": 0.77, "PBEsol": 0.2, "RPBE": 0.28, "optB86b-vdW": 0.31}}}}, "notes_on_the_results": {"doubts": ["The route by Si vacancies has doubts, which its own record lists."]}, "run_times": ["r²SCAN relaxation of the perfect supercell, in our DFT code (192 atoms): 103 s on 16 vCPUs (AMD EPYC).", "r²SCAN single points at the full cutoff, on the fine mesh with a search for lower electronic states, and on the coarse mesh, in our DFT code, 3 runs (192 atoms): 70 to 76 s each on one H100.", "single points in PBEsol, RPBE, optB86b-vdW, in our DFT code, 3 runs (192 atoms): 13 to 17 s each on one H100.", "relaxations of a reference crystal or molecule in each functional, in our DFT code, 8 runs (1 to 8 atoms): 6 to 62 s each on 8 vCPUs (AMD EPYC).", "a search for single sites' forms with the learned potential PET-MAD-S 1.6, which only proposes structures, 2 runs (192 atoms): 124 to 378 s each on 8 vCPUs (AMD EPYC, Intel Xeon).", "r²SCAN relaxations of one site, in our DFT code, 2 runs (192 atoms): 119 to 158 s each on 8 vCPUs (AMD EPYC 9755)."]}